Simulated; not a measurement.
{"formula": "NiIr3Sb12", "space_group": "R-3", "property": "relaxed structure and formation energy", "method": {"name": "r²SCAN+rVV10", "program": "dft"}, "notes": ["A learned potential took the relaxation's first steps, and DFT finished it. No distortion of lower symmetry was looked for, except any that an order of spins or orbitals brings, so the crystal may be unstable against one.", "The values with spin–orbit coupling rest on a further run, with no atom moved. All the others leave it out.", "The hull is built from a list of measured and predicted phases of these elements, in the same method. Most of those were relaxed by a learned potential and then loosely by DFT, which in a few left the potential's cell as it was.", "In our tests the cohesive energies of 22 transition metals missed by 0.4 eV per atom on average, and a compound carries its elements' errors in proportion.", "The states at the Fermi level are averaged over about 0.1 eV.", "A label such as Sb1 counts that element's sites, in the structure's order.", "The formation energy is relative to ferromagnetic fcc Ni, fcc Ir and rhombohedral Sb.", "Our list of phases has no other structure of this formula, so none was compared."], "structure": {"cell": {"a": 13.106, "c": 8.03}, "sites": [["Ni", "3a", 0, 0, 0], ["Ir", "9e", 0.5, 0, 0], ["Sb", "18f", 0.0098, 0.1725, 0.8325], ["Sb", "18f", 0.0561, 0.6042, 0.2916]], "relaxed_in": "r²SCAN+rVV10", "before_relaxation": {"source": "a calculated one, made by putting other elements into a structure from the Materials Project or the Crystallography Open Database and relaxing it with the learned potential PET-OMat", "space_group": "R-3", "cell": {"a": 13.255, "c": 8.105}, "sites": [["Ni", "3a", 0, 0, 0], ["Ir", "9e", 0.5, 0, 0], ["Sb", "18f", 0.0101, 0.1729, 0.832], ["Sb", "18f", 0.0557, 0.6051, 0.2903]]}}, "values": {"formation_energy_eV_per_atom": -0.302, "energy_above_hull_meV_per_atom": 27, "cohesive_energy_eV_per_atom": 4.13, "band_gap_eV": 0.0, "states_at_fermi_level_per_eV_per_atom": 0.28, "unenhanced_sommerfeld_coefficient_mJ_per_K2_per_mol_of_atoms": 0.65, "density_g_per_cm3": 8.74, "volume_Å3_per_atom": 24.89, "magnetic_order": "none", "formation_energy_with_spin_orbit_eV_per_atom": -0.293, "band_gap_with_spin_orbit_eV": 0.0, "states_at_fermi_level_with_spin_orbit_per_eV_per_atom": 0.3, "dimensions_of_bonding": 3, "is_polar": false, "nearest_neighbours_Å": {"Ni–Sb": 2.58, "Ir–Sb": 2.62}, "neighbours": {"Ni": "6 Sb at 2.58 Å [octahedron, angles 85 to 95°]", "Ir": "6 Sb (4 at 2.62 and 2 at 2.64 Å) [octahedron, angles 84 to 96°]", "Sb1": "1 Ni at 2.58 Å, 1 Ir at 2.64 Å and 2 Sb at 2.86 and 2.98 Å", "Sb2": "2 Ir at 2.62 Å and 2 Sb at 2.86 and 2.98 Å"}, "lowest_mixture_of_other_formulas": [{"formula": "IrSb3", "space_group": "Im-3", "share_of_atoms": 0.75, "formation_energy_eV_per_atom": -0.386, "structure_is_from": "the Materials Project"}, {"formula": "NiSb2", "space_group": "Pnnm", "share_of_atoms": 0.188, "formation_energy_eV_per_atom": -0.207, "structure_is_from": "the Materials Project"}, {"formula": "Sb", "share_of_atoms": 0.062}], "energy_above_that_mixture_meV_per_atom": 27}, "notes_on_the_results": {"notes": ["The relaxed crystal is itself among the listed phases, one built by analogy with a form of Co₃NiSb₁₂.", "No lower state came from starting with parallel or opposed spins."], "on_the_method": {"known_error": "On compounds with a large volume per atom in our tests, it missed measured formation enthalpies by 0.06 eV per atom and volumes by 1.7% on average. Its competing phases and elements may have used any of our builds. Put on one zero, their energies agreed within 0.13 meV per atom in nine of ten, but about one magnetic run in fifty ended in another state."}}, "run_times": {"relaxation_and_ground_state": ["The learned potential PET-OMat, first guess at the structure, which DFT may not use (16 atoms): 9 s on 4 vCPUs (AMD EPYC).", "r²SCAN+rVV10 single point (16 atoms, 3×3×3 k-mesh, spin-polarised): 23 s on 4 vCPUs (Intel Xeon).", "r²SCAN+rVV10 single point, 8 runs: from 7 s (16 atoms, 5×5×5 k-mesh, light settings) to 71 s (32 atoms, 64 k-points, spin-polarised, light settings) on 16 vCPUs (Intel Xeon), summing to 2.8 min.", "r²SCAN+rVV10 relaxation (16 atoms, 5×5×5 k-mesh, 6 steps): 16 s on 16 vCPUs (Intel Xeon).", "r²SCAN+rVV10 single point with band energies (16 atoms, 5×5×5 k-mesh, bands at 90 k-points): 20 s on 16 vCPUs (Intel Xeon).", "r²SCAN+rVV10 single point with density of states (16 atoms, 4×4×4 k-mesh, 8×8×8 k-mesh for the density of states): 26 s on 16 vCPUs (Intel Xeon).", "r²SCAN+rVV10+SOC single point with density of states (16 atoms, 4×4×4 k-mesh, 8×8×8 k-mesh for the density of states): 93 s on 16 vCPUs (Intel Xeon).", "Together these used 88 vCPU-minutes."]}}